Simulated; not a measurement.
{"formula": "Rb3SrCu2Cl9", "space_group": "P-3m1", "property": "effective masses", "method": {"name": "r²SCAN+rVV10 without spin–orbit coupling or phonons, as the bare bands' conductivity masses, averaged over each edge's carriers at 300 K", "program": "The DFT code and BoltzTraP2 26.3.1", "known_error": "We have no test on magnets, whose masses depend strongly on the functional."}, "notes": ["A carrier's mass is the harmonic mean over directions.", "The distance to the next band is the least at one k-point, among the states within 0.1 eV of the edge.", "The masses are averaged over magnetic domains.", "The moments are held in their order, which a real crystal may have lost at 300 K. Another order, even of nearly the same energy, can halve or double a heavy mass.", "The remaining notes are on the crystal's structure and ground state.", "Without a U, the gap in r²SCAN+rVV10 of a compound with moments on an open d shell can be several times too narrow.", "r²SCAN+rVV10 can choose the wrong magnetic order, or give one to a crystal that really has none."], "caution": "Some of these results are doubtful; see the notes after them.", "values": {"electron_mass_mₑ": 2.5, "electron_masses_by_direction_mₑ": {"in the ab plane": 1.8, "along c": 13}, "electron_density_of_states_mass_mₑ": 3.8, "effective_density_of_conduction_states_at_300_K_per_cm3": 1.9e+20, "distance_to_the_next_conduction_band_of_its_spin_eV": 0.0, "hole_mass_mₑ": 2.6, "hole_masses_by_direction_mₑ": {"in the ab plane": 2.0, "along c": 6.1}, "hole_density_of_states_mass_mₑ": 4.2, "effective_density_of_valence_states_at_300_K_per_cm3": 2.1e+20, "distance_to_the_next_valence_band_of_its_spin_eV": 0.15}, "structure": {"cell": {"a": 7.105, "c": 8.949}, "sites": [["Rb", "1a", 0, 0, 0], ["Rb", "2d", "1/3", "2/3", 0.3123], ["Sr", "1b", 0, 0, 0.5], ["Cu", "2d", "1/3", "2/3", 0.8507], ["Cl", "3e", 0.5, 0, 0], ["Cl", "6i", 0.1766, 0.8234, 0.6929]], "relaxed_in": "r²SCAN+rVV10", "starting_structure": "a calculated one from the Alexandria database"}, "ground_state": {"method": "r²SCAN+rVV10", "program": "dft", "energy_above_hull_meV_per_atom": 69, "magnetic_order": "antiferromagnetic"}, "notes_on_the_results": {"notes": ["The gap of these bands, 0.30 eV, is well under HSE06's, 1.39, but HSE06 can overstate the gaps of such compounds, so either may be the nearer.", "The magnetic cell is twice as large as the crystal's primitive cell. That folds the bands, so the next band can be the same one, brought from another wavevector.", "The remaining notes are on the crystal's structure and ground state.", "In its magnetic order, a distortion strains the crystal by up to 1.2% and shifts atoms by up to 0.05 Å, which is averaged out in the structure that is given."]}, "run_times": {"this_property": ["r²SCAN+rVV10 single point with band energies, 8 runs (30 atoms, 144 k-points, spin-polarised): from 1.7 min (bands at 26 k-points) to 6.6 min (bands at 160 k-points) on 16 vCPUs (Intel Xeon), summing to 33 min.", "BoltzTraP2, band interpolation and Boltzmann transport (30 atoms, 10 bands, 433 irreducible k-points): 8 s on 4 vCPUs (AMD EPYC).", "Together these used 8.7 vCPU-hours."]}}